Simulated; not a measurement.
{"formula": "Li4SrN2", "space_group": "I4_1/amd", "property": "Bader charges", "method": {"name": "r²SCAN, with Bader's analysis of the density", "program": "our DFT code", "known_error": "In our tests on over 100 crystals, our DFT code's and VASP's mean charges of an element differed by 0.01 e in the median, and by about 0.3 e at most, in perchlorates, where our DFT code's match a calculation with all the electrons."}, "notes": ["A Bader charge is not an oxidation state: in a salt it's usually smaller, and in an alloy it also counts how the atoms share the space.", "Our own script averages the atoms' charges, and gives any maximum of the density on a bond between two like atoms of a non-metal or metalloid to those atoms.", "The remaining notes are on the crystal's structure and ground state.", "The gap in r²SCAN is typically 20 to 30% too narrow, by our tests."], "structure": {"origin_choice": 2, "cell": {"a": 3.797, "c": 26.859}, "sites": [["Li", "8e", 0, 0.25, 0.3029], ["Li", "8e", 0, 0.25, 0.7711], ["Sr", "4a", 0, 0.75, 0.125], ["N", "8e", 0, 0.25, 0.0567]], "relaxed_in": "r²SCAN", "starting_structure": "a calculated one from the Materials Project"}, "values": {"mean_charges_e": {"Li": 0.84, "Sr": 1.36, "N": -2.37}, "mean_basin_volumes_Å3": {"Li": 3.7, "Sr": 20.9, "N": 30.6}}, "ground_state": {"method": "r²SCAN", "program": "our DFT code", "energy_above_hull_meV_per_atom": 0, "magnetic_order": "none"}, "run_times": {"this_property": ["Our DFT code, r²SCAN single point with Bader charges (14 atoms, 200 k-points): 9 s on 4 vCPUs (AMD EPYC)."]}}